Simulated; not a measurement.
{"formula": "C5H9CuNO5", "space_group": "P-1", "property": "relaxed structure and formation energy", "method": {"name": "r²SCAN+rVV10", "program": "dft", "known_error": "On molecular and organic crystals with hydrogen in our tests, none with a Hubbard U, it put 14 formation energies 0.1 eV per atom below their measured enthalpies, and made volumes 5% too small, on average. Its competing phases and elements may have used any of our builds. Put on one zero, their energies agreed within 0.13 meV per atom in nine of ten, but about one magnetic run in fifty ended in another state."}, "notes": ["The hull is built from a list of measured and predicted phases of these elements, in the same method. Most of those were relaxed by a learned potential and then loosely by DFT, which in a few left the potential's cell as it was.", "In our tests the cohesive energies of 22 transition metals missed by 0.4 eV per atom on average, and a compound carries its elements' errors in proportion.", "The formation energy leaves out zero-point energy, which matters with so much hydrogen.", "The cohesive energy is relative to free atoms, and not to free molecules.", "An organic compound can lie far above the hull and still keep, since its bonds change only over high barriers.", "The groups are judged by their atoms' distances, and leave out bonds to metals.", "A label such as H1 counts that element's sites, in the structure's order.", "The formation energy is relative to N₂ molecules, H₂ molecules, fcc Cu, graphite and O₂ molecules.", "r²SCAN binds monovalent Cu in oxides too weakly against divalent Cu and the metal, by about 0.1 eV for each Cu atom in our test against measurement. So it makes Cu₂O unstable against CuO and Cu, though the real one is stable.", "Without a U, the gap in r²SCAN+rVV10 of a compound with moments on an open d shell can be several times too narrow.", "r²SCAN+rVV10 can choose the wrong magnetic order, or give one to a crystal that really has none."], "caution": "Some of these results are doubtful; see the notes after them.", "values": {"formation_energy_eV_per_atom": -0.567, "energy_above_hull_meV_per_atom": 197, "cohesive_energy_eV_per_atom": 4.51, "band_gap_eV": 1.48, "gap_is_direct": true, "least_direct_gap_eV": 1.48, "density_g_per_cm3": 1.97, "volume_Å3_per_atom": 9.08, "magnetic_order": "antiferromagnetic", "kind_of_order_is_decided_in_this_method": true, "net_moment_μB_per_formula_unit": 0.0, "covalent_groups_of_non_metals_per_formula_unit": {"C3H7NO": 1, "CHO2": 2}, "dimensions_of_bonding": 0, "is_polar": false, "nearest_neighbours_Å": {"H–C": 1.09, "C–O": 1.25, "N–C": 1.33, "Cu–O": 1.97}, "neighbours": {"N": "3 C (1 at 1.33 and 2 at 1.46 Å)", "H1, H2, H3, H4, H5, H6, H7, H8 and H9": "1 C at 1.09 to 1.10 Å", "Cu": "5 O (2 at 1.97, 2 at 1.98 and 1 at 2.13 Å) and 1 Cu at 2.56 Å [CuO₅ square pyramid]", "C1": "1 H at 1.10 Å, 1 O at 1.25 Å and 1 N at 1.33 Å (O–C–N 124°)", "C2 and C5": "3 H at 1.09 Å and 1 N at 1.46 Å", "C3 and C4": "1 H at 1.10 Å and 2 O at 1.26 Å (O–C–O 128°)", "O1, O2, O3, O4 and O5": "1 C at 1.25 to 1.26 Å and 1 Cu at 1.97 to 2.13 Å (C–O–Cu 118 to 123°)"}, "lowest_mixture_of_other_formulas": [{"formula": "NH4HCO3", "space_group": "Pccn", "share_of_atoms": 0.476, "formation_energy_eV_per_atom": -0.965, "structure_is_from": "the Materials Project"}, {"formula": "H2O", "space_group": "R-3", "share_of_atoms": 0.286, "formation_energy_eV_per_atom": -1.067, "structure_is_from": "the Materials Project"}, {"formula": "C", "share_of_atoms": 0.191}, {"formula": "Cu", "share_of_atoms": 0.048}], "energy_above_that_mixture_meV_per_atom": 197}, "measured": ["Measured at 193 K: a = 6.440 Å, b = 7.272 Å, c = 9.819 Å, α = 100.33°, β = 98.78° and γ = 110.27° (Zhu, Zeitschrift für Kristallographie - New Crystal Structures 220, 579, 2005; COD 8101869). The relaxed volume is 7.6% smaller. In the measured cell, the relaxed fractional coordinates put the farthest atom 0.73 Å from its measured place.", "Measured: volume 9.99 Å³/atom (diffraction).", "Measured: volume 9.83 Å³/atom (193 K, diffraction)."], "structure": {"cell": {"a": 6.292, "b": 6.958, "c": 9.75, "alpha": 105.77, "beta": 97.47, "gamma": 107.44}, "sites": [["N", "2i", 0.1637, 0.2441, 0.5042], ["H", "2i", 0.1112, 0.7831, 0.3941], ["H", "2i", 0.0247, 0.6649, 0.0984], ["H", "2i", 0.1183, 0.1373, 0.2821], ["H", "2i", 0.1594, 0.2679, 0.7203], ["H", "2i", 0.1036, 0.4758, 0.6679], ["H", "2i", 0.3105, 0.4499, 0.1084], ["H", "2i", 0.4212, 0.1438, 0.5849], ["H", "2i", 0.449, 0.2142, 0.4237], ["H", "2i", 0.4881, 0.5839, 0.4037], ["Cu", "2i", 0.3837, 0.944, 0.8686], ["C", "2i", 0.0321, 0.1788, 0.3708], ["C", "2i", 0.0721, 0.3049, 0.6324], ["C", "2i", 0.1704, 0.7687, 0.0708], ["C", "2i", 0.366, 0.3117, 0.0757], ["C", "2i", 0.4008, 0.2549, 0.5282], ["O", "2i", 0.1727, 0.8363, 0.6538], ["O", "2i", 0.1424, 0.7689, 0.9407], ["O", "2i", 0.2992, 0.1983, 0.9427], ["O", "2i", 0.3454, 0.8723, 0.1735], ["O", "2i", 0.4896, 0.2865, 0.1763]], "relaxed_in": "r²SCAN+rVV10", "before_relaxation": {"source": "a measured one from the Crystallography Open Database", "space_group": "P-1", "cell": {"a": 6.44, "b": 7.272, "c": 9.819, "alpha": 100.33, "beta": 98.78, "gamma": 110.27}, "sites": [["N", "2i", 0.1776, 0.2431, 0.492], ["H", "2i", 0.0527, 0.6922, 0.4137], ["H", "2i", 0.0776, 0.6706, 0.1198], ["H", "2i", 0.0975, 0.1379, 0.2852], ["H", "2i", 0.103, 0.226, 0.6815], ["H", "2i", 0.2048, 0.4528, 0.6645], ["H", "2i", 0.2827, 0.3722, 0.0648], ["H", "2i", 0.4153, 0.1485, 0.5766], ["H", "2i", 0.4338, 0.1877, 0.4228], ["H", "2i", 0.4814, 0.6248, 0.4405], ["Cu", "2i", 0.3725, 0.9286, 0.8683], ["C", "2i", 0.0421, 0.1826, 0.3638], ["C", "2i", 0.102, 0.3131, 0.6162], ["C", "2i", 0.1945, 0.7618, 0.0881], ["C", "2i", 0.3409, 0.2687, 0.0492], ["C", "2i", 0.405, 0.2382, 0.5146], ["O", "2i", 0.1538, 0.8193, 0.6601], ["O", "2i", 0.1569, 0.7509, 0.9576], ["O", "2i", 0.2687, 0.1494, 0.9273], ["O", "2i", 0.3679, 0.879, 0.1821], ["O", "2i", 0.4806, 0.2674, 0.1525]]}}, "notes_on_the_results": {"notes": ["DFT reaches this structure both by itself and after a learned potential has taken the relaxation's first steps. No distortion of lower symmetry was looked for, except any that an order of spins or orbitals brings, so the crystal may be unstable against one.", "Some of its opposed spins lie within one molecule or ion, so they may only be paired there, with no long-range order.", "Its volume ends 8% smaller than in the measured structure from which it began. The calculation leaves out thermal and zero-point expansion.", "The strongest bonds, judged by their lengths, form separate Cu₂C₁₀O₁₀N₂H₁₈ groups, and the shortest contact between those is H–H at 2.26 Å. Between atoms other than H it is C–O at 3.02 Å.", "The band gap is direct, at the zone-boundary point k = (0, 0.5, 0). The valence bands are as high at Γ, to within 0.01 eV. The conduction bands are as low at the zone-boundary point k = (0, 0.5, −0.5), to within 0.01 eV. Here k is in the reciprocal axes of the conventional cell."]}, "run_times": {"relaxation_and_ground_state": ["The learned potential PET-MAD, first guess at the structure, which DFT may not use (42 atoms): 23 s on 4 vCPUs (Intel Xeon).", "r²SCAN+rVV10 single point, 32 runs: from 14 s (84 atoms, 20 k-points, spin-polarised, light settings) to 51 s (42 atoms, 144 k-points, spin-polarised) on 16 vCPUs, summing to 13 min.", "r²SCAN+rVV10 relaxation, 9 runs (42 atoms, spin-polarised): from 16 s (60 k-points, 2 steps) to 2.6 min (120 k-points, 2 steps) on 16 vCPUs, summing to 9.0 min.", "r²SCAN+rVV10 single point with band energies, 2 runs (42 atoms, 120 k-points, spin-polarised): 1.7 min (bands at 38 k-points) and 1.8 min (bands at 103 k-points) on 16 vCPUs (Intel Xeon).", "Together these used 6.7 vCPU-hours."]}}